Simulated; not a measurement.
{"material": "amorphous Be₀.₇Si₀.₃O₁.₃ on GaN", "family": "amorphous insulators on GaN and silicon carbide", "design": {"channel": "GaN", "host": "Be", "guest": "Si", "share": 0.3, "nitrogen": 0}, "what": "one cell of amorphous Be₀.₇Si₀.₃O₁.₃", "formula": "Be42O78Si18", "method": "Quenched from the melt with the learned potential PET-MAD, which also gave the vibrations, and relaxed with its cell in r²SCAN (our DFT code). The gap with vibrations is from one snapshot, so its difference from the gap at rest is noisy. A gap is at Γ. It passes over one filled level for every 20 anions, and up to as many empty ones that are spread over fewer than ten atoms. The optical permittivity is from r²SCAN in VASP.", "check_against_measurements": {"summary": "Barriers for holes were compared with 18 photoemission values from three groups, mostly of simple oxides on GaN. A change of insulator within one group's values was 0.63 eV off, against 1.03 eV for predicting no change, but among the metal oxides alone it was hardly better than predicting no change. Barriers for electrons failed the same check (1.6 eV off, no better than no change), and oxynitrides, the interface's own dipole and the other properties are unchecked.", "properties": {"barrier for holes": {"bar": "missed, with an error in a change of 0.63 eV, where 0.5 was allowed and predicting no change gives 1.03", "least_change_taken_as_resolved": "0.65 eV"}}, "failed": {"barrier for electrons": "an error in a change of 1.63 eV, against a bar of 0.50 and 1.60 for predicting no change"}}, "known_limit": "Against 12 measured cases on GaN and SiC, ten of this method's conduction edges were within about 0.8 eV, as often high as low. MgO's was about 3 eV too low, and that of an oxide of Al and Ti 1.5 eV too high. So a change in the barrier for electrons between insulators was no better than predicting none.", "caveats": ["By our own rule, a cell is partly crystallised if its cations' strongest Bragg peak is over half a perfect crystal's. Glassy ones have 0.15 to 0.4 of it, and some lie between.", "The hybrid's gaps of these glasses can miss those of real films by about 2 eV either way. Silica's is 9.9 eV against a measured 8.9 (Afanas'ev and Stesmans, 2000), and MgO's barriers on GaN are 2.3 eV for holes and 0.1 for electrons, against a measured 1.2 and 2.8 (Supardan and colleagues, 2019)."], "quench_ps": 13.8, "partly_crystallised": false, "density_g_cm3": 2.24, "optical_permittivity_zz": 2.361, "gap_ev": {"r2scan": 5.559, "hse06": 6.642, "dielectric_dependent_pbe0": 9.121, "dielectric_dependent_pbe0_with_vibrations": 8.801}, "cations": {"Be": {"anions_around": 3.429, "median_bond_angstrom": 1.608}, "Si": {"anions_around": 4.0, "median_bond_angstrom": 1.634}}, "largest_force_left_ev_angstrom": 0.056, "structure_from_learned_potential": {"lattice_angstrom": [[11.58, 0.0, 0.0], [0.0, 11.58, 0.0], [0.0, 0.0, 11.58]], "sites_fractional": [["Be", 0.9318, 0.8418, 0.0078], ["O", 0.9918, 0.5204, 0.6951], ["O", 0.0563, 0.0133, 0.8006], ["Be", 0.1846, 0.0135, 0.379], ["O", 0.7517, 0.3316, 0.9206], ["O", 0.722, 0.4111, 0.2378], ["O", 0.2239, 0.1876, 0.8544], ["O", 0.1905, 0.061, 0.0347], ["Be", 0.0704, 0.0265, 0.9621], ["Be", 0.3872, 0.4245, 0.2492], ["O", 0.8633, 0.2892, 0.1136], ["O", 0.7637, 0.1175, 0.0353], ["O", 0.9839, 0.1927, 0.4106], ["O", 0.1672, 0.5686, 0.3738], ["Be", 0.9183, 0.2729, 0.6505], ["O", 0.1316, 0.3732, 0.74], ["O", 0.6133, 0.1548, 0.8734], ["Be", 0.9868, 0.6153, 0.0857], ["Si", 0.4659, 0.4434, 0.474], ["O", 0.7253, 0.8487, 0.6313], ["O", 0.3567, 0.4231, 0.7732], ["O", 0.1725, 0.5661, 0.8265], ["Be", 0.1947, 0.6083, 0.5184], ["Be", 0.3532, 0.4327, 0.9106], ["Be", 0.7557, 0.2539, 0.0375], ["Be", 0.5124, 0.6649, 0.4122], ["Be", 0.6305, 0.1256, 0.0227], ["Be", 0.2355, 0.0123, 0.5563], ["O", 0.7271, 0.7835, 0.4081], ["O", 0.1314, 0.9143, 0.5973], ["Be", 0.9452, 0.0761, 0.7512], ["O", 0.4914, 0.5791, 0.5181], ["Be", 0.0419, 0.1414, 0.5196], ["O", 0.9778, 0.1195, 0.9814], ["Si", 0.16, 0.9489, 0.7326], ["O", 0.2069, 0.5029, 0.5945], ["Be", 0.1993, 0.1967, 0.371], ["O", 0.4749, 0.781, 0.4799], ["O", 0.7265, 0.7574, 0.8468], ["Be", 0.6946, 0.0502, 0.8169], ["Si", 0.2292, 0.0081, 0.1584], ["O", 0.8537, 0.6716, 0.5772], ["Be", 0.9656, 0.1878, 0.0971], ["Be", 0.6115, 0.9242, 0.1409], ["Be", 0.126, 0.7955, 0.113], ["Si", 0.587, 0.6795, 0.1758], ["O", 0.5434, 0.6257, 0.2956], ["O", 0.4283, 0.3587, 0.5775], ["O", 0.5602, 0.6001, 0.0688], ["O", 0.7779, 0.4761, 0.4559], ["O", 0.1773, 0.1182, 0.4851], ["Be", 0.4714, 0.5268, 0.0118], ["Be", 0.8229, 0.0222, 0.1306], ["O", 0.9172, 0.4998, 0.1174], ["O", 0.0791, 0.6872, 0.5898], ["O", 0.2215, 0.0962, 0.2733], ["Si", 0.3451, 0.8131, 0.43], ["O", 0.8495, 0.344, 0.7254], ["Si", 0.9815, 0.8738, 0.3823], ["Si", 0.4537, 0.3368, 0.7126], ["O", 0.828, 0.062, 0.8133], ["O", 0.364, 0.9633, 0.1372], ["O", 0.2019, 0.7304, 0.0083], ["Be", 0.0312, 0.3162, 0.3933], ["Si", 0.798, 0.7921, 0.5306], ["O", 0.9066, 0.7038, 0.9968], ["O", 0.3984, 0.0757, 0.9288], ["O", 0.0455, 0.994, 0.3689], ["Si", 0.8455, 0.4093, 0.8478], ["O", 0.2909, 0.9441, 0.4466], ["Be", 0.4697, 0.3103, 0.0723], ["Be", 0.9733, 0.1016, 0.3155], ["Si", 0.2231, 0.334, 0.089], ["O", 0.3607, 0.448, 0.378], ["Be", 0.2245, 0.4408, 0.3387], ["Si", 0.0693, 0.6539, 0.3218], ["O", 0.5439, 0.7392, 0.7049], ["O", 0.5745, 0.3905, 0.4108], ["O", 0.9489, 0.601, 0.3713], ["Be", 0.6866, 0.436, 0.3731], ["O", 0.2283, 0.3824, 0.953], ["O", 0.0572, 0.6895, 0.1864], ["O", 0.9052, 0.8788, 0.4988], ["O", 0.5827, 0.3536, 0.7545], ["O", 0.8042, 0.5444, 0.853], ["O", 0.4672, 0.3973, 0.9712], ["O", 0.0986, 0.5431, 0.0337], ["O", 0.3442, 0.5634, 0.9714], ["Si", 0.8572, 0.4009, 0.1938], ["O", 0.1613, 0.8943, 0.1934], ["Be", 0.0615, 0.4765, 0.8072], ["Be", 0.1807, 0.308, 0.8462], ["O", 0.5662, 0.0171, 0.0647], ["Be", 0.8582, 0.0564, 0.9517], ["Be", 0.0854, 0.4435, 0.6186], ["O", 0.0844, 0.7786, 0.3937], ["O", 0.934, 0.3891, 0.3134], ["Be", 0.301, 0.1417, 0.7602], ["O", 0.5315, 0.8134, 0.1593], ["O", 0.1633, 0.3216, 0.3665], ["O", 0.3489, 0.7869, 0.2955], ["O", 0.9982, 0.4027, 0.5108], ["Be", 0.4066, 0.8479, 0.1972], ["Be", 0.4852, 0.1276, 0.843], ["O", 0.3266, 0.2361, 0.0764], ["Be", 0.2846, 0.1439, 0.9697], ["O", 0.0592, 0.8805, 0.993], ["O", 0.9027, 0.8367, 0.2749], ["O", 0.2652, 0.0375, 0.6878], ["O", 0.9734, 0.1558, 0.6366], ["Be", 0.4959, 0.6988, 0.5939], ["O", 0.9391, 0.7203, 0.7804], ["O", 0.9254, 0.0941, 0.1972], ["O", 0.6139, 0.9492, 0.7938], ["Be", 0.1427, 0.7913, 0.5428], ["Be", 0.0216, 0.4266, 0.0353], ["O", 0.7187, 0.9398, 0.2198], ["O", 0.2635, 0.7313, 0.5117], ["Be", 0.1555, 0.8204, 0.9223], ["O", 0.0838, 0.3089, 0.0994], ["O", 0.2637, 0.4239, 0.1921], ["Si", 0.6465, 0.8227, 0.7474], ["O", 0.4873, 0.3752, 0.191], ["O", 0.977, 0.4138, 0.9032], ["Si", 0.8381, 0.6787, 0.873], ["Si", 0.9093, 0.4784, 0.4269], ["Si", 0.764, 0.8174, 0.2745], ["Be", 0.4409, 0.0135, 0.0357], ["Si", 0.2083, 0.5961, 0.9608], ["Si", 0.9662, 0.6527, 0.6613], ["Be", 0.2387, 0.4779, 0.7234], ["O", 0.8476, 0.9348, 0.0272], ["O", 0.4219, 0.1991, 0.7428], ["O", 0.614, 0.2536, 0.0849], ["O", 0.7248, 0.7124, 0.1918], ["Be", 0.6127, 0.3446, 0.1844], ["O", 0.2076, 0.8469, 0.809], ["Be", 0.6445, 0.2879, 0.8474]]}, "structure_after_r2scan": {"lattice_angstrom": [[11.843, -0.067, -0.105], [-0.067, 11.686, -0.05], [-0.105, -0.05, 11.42]], "sites_fractional": [["Be", 0.9316, 0.837, 0.0083], ["O", 0.9937, 0.5187, 0.6882], ["O", 0.0572, 0.0127, 0.8015], ["Be", 0.1813, 0.0131, 0.3774], ["O", 0.7602, 0.3258, 0.9144], ["O", 0.7251, 0.4074, 0.2345], ["O", 0.2236, 0.1912, 0.8529], ["O", 0.1918, 0.0575, 0.0303], ["Be", 0.0693, 0.0224, 0.9627], ["Be", 0.3952, 0.4181, 0.2542], ["O", 0.8658, 0.2826, 0.1122], ["O", 0.7655, 0.1095, 0.0292], ["O", 0.9928, 0.1937, 0.4054], ["O", 0.1705, 0.5716, 0.371], ["Be", 0.915, 0.2593, 0.6547], ["O", 0.1327, 0.3742, 0.7355], ["O", 0.6143, 0.1537, 0.8676], ["Be", 0.9858, 0.6126, 0.084], ["Si", 0.4719, 0.4522, 0.4778], ["O", 0.7291, 0.8424, 0.6335], ["O", 0.3541, 0.4269, 0.774], ["O", 0.1696, 0.5664, 0.8238], ["Be", 0.1973, 0.611, 0.5176], ["Be", 0.345, 0.4375, 0.9125], ["Be", 0.76, 0.2485, 0.0331], ["Be", 0.505, 0.6728, 0.4163], ["Be", 0.6338, 0.126, 0.0247], ["Be", 0.2332, 0.0139, 0.557], ["O", 0.7288, 0.7847, 0.408], ["O", 0.1312, 0.9159, 0.5965], ["Be", 0.9469, 0.0703, 0.7493], ["O", 0.4887, 0.5875, 0.5232], ["Be", 0.0455, 0.1423, 0.5182], ["O", 0.9765, 0.1099, 0.9863], ["Si", 0.1601, 0.9512, 0.734], ["O", 0.2085, 0.5062, 0.5926], ["Be", 0.1987, 0.1971, 0.3693], ["O", 0.4681, 0.7868, 0.4858], ["O", 0.7329, 0.7481, 0.8469], ["Be", 0.6988, 0.0494, 0.8185], ["Si", 0.2302, 0.0071, 0.1568], ["O", 0.8587, 0.6719, 0.574], ["Be", 0.9408, 0.1682, 0.1003], ["Be", 0.6075, 0.9265, 0.1433], ["Be", 0.1242, 0.7946, 0.1136], ["Si", 0.5798, 0.6851, 0.178], ["O", 0.5381, 0.6353, 0.2995], ["O", 0.4382, 0.3654, 0.5805], ["O", 0.5491, 0.6041, 0.0711], ["O", 0.7896, 0.4693, 0.4547], ["O", 0.1767, 0.1183, 0.4857], ["Be", 0.4592, 0.5324, 0.0153], ["Be", 0.8157, 0.0095, 0.1293], ["O", 0.916, 0.4955, 0.1119], ["O", 0.081, 0.6893, 0.5924], ["O", 0.2186, 0.0954, 0.2721], ["Si", 0.3414, 0.8175, 0.432], ["O", 0.8509, 0.3426, 0.7162], ["Si", 0.9799, 0.8715, 0.3822], ["Si", 0.4525, 0.3433, 0.7187], ["O", 0.831, 0.0601, 0.8088], ["O", 0.364, 0.9683, 0.139], ["O", 0.1975, 0.7317, 0.0081], ["Be", 0.0394, 0.3176, 0.3869], ["Si", 0.8019, 0.791, 0.5316], ["O", 0.9075, 0.6996, 0.9989], ["O", 0.4003, 0.0886, 0.9346], ["O", 0.0436, 0.9912, 0.3674], ["Si", 0.8499, 0.4052, 0.8426], ["O", 0.2875, 0.9466, 0.4476], ["Be", 0.4388, 0.3132, 0.0785], ["Be", 0.9718, 0.097, 0.3166], ["Si", 0.2197, 0.3423, 0.0902], ["O", 0.3665, 0.4508, 0.3812], ["Be", 0.2315, 0.4434, 0.3382], ["Si", 0.0706, 0.6531, 0.3213], ["O", 0.5473, 0.741, 0.7111], ["O", 0.5802, 0.4087, 0.4139], ["O", 0.9542, 0.5969, 0.3686], ["Be", 0.6942, 0.4361, 0.3726], ["O", 0.2253, 0.386, 0.9516], ["O", 0.0559, 0.6903, 0.1853], ["O", 0.9064, 0.8782, 0.4997], ["O", 0.5765, 0.3603, 0.7704], ["O", 0.8098, 0.5384, 0.8492], ["O", 0.4517, 0.4015, 0.9829], ["O", 0.0962, 0.5451, 0.0317], ["O", 0.3369, 0.5684, 0.9712], ["Si", 0.8574, 0.3972, 0.1888], ["O", 0.1644, 0.8941, 0.1926], ["Be", 0.0617, 0.4748, 0.8023], ["Be", 0.18, 0.3099, 0.8433], ["O", 0.5647, 0.023, 0.071], ["Be", 0.8592, 0.0468, 0.9491], ["Be", 0.0889, 0.4445, 0.6126], ["O", 0.0812, 0.7785, 0.3941], ["O", 0.9375, 0.386, 0.3073], ["Be", 0.3006, 0.1467, 0.76], ["O", 0.5277, 0.8186, 0.1611], ["O", 0.1699, 0.323, 0.3623], ["O", 0.3484, 0.7916, 0.2956], ["O", 0.0102, 0.4043, 0.5018], ["Be", 0.4055, 0.8531, 0.1982], ["Be", 0.4846, 0.1374, 0.8459], ["O", 0.3163, 0.2405, 0.0793], ["Be", 0.2812, 0.1467, 0.9701], ["O", 0.0558, 0.8776, 0.993], ["O", 0.8995, 0.8322, 0.2737], ["O", 0.2641, 0.0392, 0.6911], ["O", 0.9744, 0.1494, 0.6344], ["Be", 0.4933, 0.7052, 0.5997], ["O", 0.9422, 0.7144, 0.7819], ["O", 0.9112, 0.0837, 0.2027], ["O", 0.6269, 0.9429, 0.8024], ["Be", 0.1414, 0.7923, 0.5428], ["Be", 0.0237, 0.4264, 0.0339], ["O", 0.7189, 0.936, 0.2166], ["O", 0.2607, 0.7356, 0.5114], ["Be", 0.1505, 0.82, 0.9219], ["O", 0.0865, 0.3231, 0.1031], ["O", 0.2745, 0.4289, 0.1918], ["Si", 0.6539, 0.8185, 0.7519], ["O", 0.4885, 0.3541, 0.1988], ["O", 0.9796, 0.4103, 0.8979], ["Si", 0.8424, 0.672, 0.8717], ["Si", 0.9168, 0.4739, 0.4222], ["Si", 0.7632, 0.8153, 0.2731], ["Be", 0.4413, 0.0218, 0.0406], ["Si", 0.2034, 0.5987, 0.96], ["Si", 0.9696, 0.6508, 0.6591], ["Be", 0.2379, 0.4804, 0.7224], ["O", 0.8469, 0.927, 0.0238], ["O", 0.4189, 0.2062, 0.7449], ["O", 0.6318, 0.2532, 0.0795], ["O", 0.7165, 0.7126, 0.1899], ["Be", 0.6147, 0.3399, 0.1765], ["O", 0.2059, 0.8501, 0.8112], ["Be", 0.647, 0.2868, 0.8495]]}, "run_times": ["r²SCAN and HSE06 on the channel's crystal in our DFT code (4 atoms): 11 s on 16 vCPUs (Intel Xeon).", "melt, quench and vibrations of the glass with PET-MAD, 6 runs (138 atoms): 3,272 to 3,628 s each on 4 vCPUs (AMD EPYC).", "r²SCAN relaxation of the glass in our DFT code, 6 runs (138 atoms): 117 to 315 s each on 16 vCPUs (AMD EPYC).", "levels of the glass in our DFT code, once with HSE06 and twice with dielectric-dependent PBE0, 6 runs (138 atoms): 166 to 280 s each on 16 vCPUs (AMD EPYC, Intel Xeon).", "melt and quench of the insulator on the channel with PET-MAD, 10 runs (315 atoms): 1,705 to 2,707 s each on 16 vCPUs (AMD EPYC).", "r²SCAN relaxation of the stack in our DFT code, 10 runs (405 atoms): 248 to 1,138 s each on 16 vCPUs (AMD EPYC, Intel Xeon)."]}